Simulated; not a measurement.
{"material": "amorphous Hf₉₀Al₁₀ oxide", "nominal_atomic_percent": {"Al": 3.39, "Hf": 30.51, "O": 66.1}, "how_its_cells_were_made": "The learned potential PET-MAD-S 1.6 cooled 6 melts of about 100 atoms (starting temperature 4000 to 4500 K) at 96 to 260 K/ps, with its pressure corrected to DFT's, to 45% of their starting temperature, and then to 300 K in a few ps. VASP, in r²SCAN+rVV10 without spin, then relaxed each glass's atoms and volume at 0 K. Springs kept the hot anions from pairing. So fast a quench leaves more disorder than a real glass has, and the composition may really crystallise or unmix.", "cell": "Number 4 of 6. One cell's values scatter about the glass's.", "atoms_in_the_cell": {"Al": 4, "Hf": 30, "O": 66}, "structure": {"method": "A learned potential's quench, last relaxed in r²SCAN+rVV10 by our DFT code.", "cubic_cell_side_angstrom": 10.427, "positions_angstrom": {"Al": [[9.62, 0.07, 0.4], [6.5, 6.71, 3.4], [8.97, 7.95, 1.96], [1.3, 0.31, 8.45]], "Hf": [[6.77, 1.84, 0.1], [1.9, 3.15, 8.23], [5.11, 3.84, 8.41], [3.56, 2.23, 5.49], [1.5, 8.13, 10.3], [10.32, 5.61, 10.0], [7.26, 6.38, 7.49], [5.18, 0.24, 2.73], [3.45, 5.32, 0.67], [2.47, 5.15, 5.59], [8.33, 9.98, 8.02], [6.86, 5.24, 0.58], [3.15, 2.0, 0.79], [8.94, 3.15, 8.47], [3.75, 7.7, 8.07], [6.53, 8.57, 0.2], [2.08, 9.11, 5.51], [9.12, 8.57, 4.95], [0.67, 5.94, 2.92], [4.72, 0.28, 8.13], [10.27, 3.07, 1.28], [1.29, 0.2, 2.74], [7.12, 1.63, 6.07], [3.67, 7.77, 2.97], [8.39, 0.81, 3.44], [0.37, 1.43, 5.72], [10.33, 6.36, 6.93], [5.41, 3.78, 3.21], [8.71, 4.21, 4.63], [5.63, 8.8, 5.47]], "O": [[9.62, 7.16, 3.48], [9.81, 1.05, 1.96], [2.75, 7.26, 1.26], [5.25, 1.97, 6.61], [2.35, 9.26, 8.9], [1.89, 8.66, 3.5], [10.04, 10.2, 9.09], [2.79, 6.57, 9.39], [8.61, 5.88, 5.92], [10.39, 7.07, 1.1], [7.01, 5.07, 3.78], [7.23, 7.81, 4.7], [7.1, 0.83, 1.94], [0.0, 10.2, 4.35], [7.74, 1.56, 8.05], [5.31, 8.73, 1.86], [3.84, 9.39, 6.71], [8.61, 3.18, 6.42], [5.18, 5.79, 2.01], [9.85, 4.3, 2.87], [0.28, 7.28, 8.88], [3.84, 3.65, 1.8], [2.96, 1.38, 7.51], [4.64, 1.91, 3.75], [0.74, 9.66, 1.0], [2.2, 0.79, 4.73], [1.7, 3.07, 5.81], [2.55, 6.05, 3.65], [1.86, 1.42, 9.76], [6.55, 3.44, 1.49], [5.11, 5.27, 9.85], [3.15, 0.21, 2.02], [8.93, 1.9, 10.38], [4.99, 1.19, 0.94], [4.99, 7.07, 4.3], [7.1, 3.67, 9.45], [1.53, 2.22, 2.02], [0.99, 10.17, 6.8], [0.49, 5.3, 5.02], [0.2, 1.98, 7.73], [6.57, 0.1, 4.49], [1.16, 4.97, 7.55], [9.68, 2.26, 4.29], [8.74, 0.21, 6.04], [4.9, 8.94, 9.29], [8.54, 9.05, 0.58], [6.35, 10.09, 7.03], [5.15, 1.95, 9.17], [8.54, 9.29, 3.09], [4.18, 9.43, 4.2], [6.98, 10.29, 9.62], [2.71, 7.09, 6.37], [7.07, 6.93, 9.55], [9.01, 5.31, 8.36], [3.14, 3.67, 9.77], [4.01, 4.11, 4.7], [1.29, 4.9, 1.12], [8.5, 8.14, 7.14], [6.31, 4.72, 7.14], [0.4, 7.92, 5.77], [3.53, 4.07, 7.18], [8.86, 4.79, 0.6], [7.21, 2.66, 4.26], [7.4, 7.02, 1.79], [5.54, 7.39, 7.1], [0.27, 3.61, 9.65]]}}, "density": {"method": "The volume that VASP's r²SCAN+rVV10 gave after the learned potential's quench.", "known_error": "It was 4% from the measured density (root mean square) in 45 oxide glasses and dense films.", "g_per_cm3": 9.55}, "thermal_conductivity": {"method": "Calculated by the harmonic theory of Allen and Feldman, in r²SCAN+rVV10 without spin, by our plane-wave PAW DFT code. That relaxed the cell's atoms again at its volume, to 0.003 eV/Å, and found its force constants by perturbation theory, at 500 eV and Γ. They were interpolated to 4×4×4 wavevectors, with the long-ranged forces of the Born charges. A mode's diffusivity sums its couplings to the others by the heat flux, and we gave that sum's delta function a Gaussian's standard deviation of 1.2 meV, which is four spacings of the lower half of the modes. The modes have Bose–Einstein statistics, and the structure is frozen at every temperature. Anharmonicity, the long free paths of sound waves, any electrons' heat and a film's interfaces are left out.", "known_error": "It usually reads low, and it failed its check on films. For about 55 bulk oxide glasses at room temperature, it gave a median 0.8 of the measured value, and 0.65 to 1.1 for eight in ten. About a quarter of those were measured as diffusivities, which we multiplied by our own heat capacities. For 19 oxide and nitride films the median was 0.8 too, but that range was 0.5 to 1.6, and it predicted the changes between one laboratory's films no better than assuming none. In–Zn and In–Ga–Zn oxides read 0.45 to 0.75, and no oxide of Hf or Zr could be checked. Other temperatures are nearly unchecked, and the cold values can be much lower still, as Si₃N₄'s was at 100 K.", "at_300_k_w_per_m_k": 0.969, "along_x_y_and_z_at_300_k_w_per_m_k": [0.962, 0.977, 0.968], "by_temperature_w_per_m_k": {"100 K": 0.443, "150 K": 0.632, "200 K": 0.78, "250 K": 0.89, "300 K": 0.969, "400 K": 1.07, "500 K": 1.12, "600 K": 1.16}}, "dielectric_response": {"method": "Perturbation theory in r²SCAN+rVV10 by our DFT code, on a shifted 2×2×2 mesh, with the ions' part from the harmonic modes at Γ. One soft mode can dominate that part in a cell.", "known_error": "These weren't themselves checked against measurements. In 356 oxide cells both constants were a median 2% above those of a method in VASP, whose static constant erred by about 25% against measured oxides. That one was 1.6 to 1.8 times too high for five of nine films with much La or Zr, and only 0.4 to 0.6 of the four highest measured constants, those of Nb₂O₅, SrTa₂O₆, LaLuO₃ and a bismuth borate.", "electronic_dielectric_constant": 4.51, "static_dielectric_constant": 21.0, "mean_born_charges_e": {"Al": 3.22, "Hf": 5.03, "O": -2.48}}, "notes_on_the_results": {"remarks": ["1 of the 6 melts showed Bragg peaks at first, and ended amorphous only when cooled again, faster."]}, "run_times": ["r²SCAN+rVV10 relaxation, perturbation theory with a field and Allen–Feldman sums in our DFT code (100 atoms): 758 s on 16 vCPUs (AMD EPYC)."]}